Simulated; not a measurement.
{"formula": "Sr2Ir2Si", "space_group": "C2/c", "property": "Bader charges", "method": {"name": "r²SCAN, with Bader's analysis of the density", "program": "our DFT code", "known_error": "In our tests on over 100 crystals, our DFT code's and VASP's mean charges of an element differed by 0.01 e in the median, and by about 0.3 e at most, in perchlorates, where our DFT code's match a calculation with all the electrons."}, "notes": ["A Bader charge is not an oxidation state: in a salt it's usually smaller, and in an alloy it also counts how the atoms share the space.", "Our own script averages the atoms' charges, and gives any maximum of the density on a bond between two like atoms of a non-metal or metalloid to those atoms.", "Electrons between the atoms, as in an electride, count as an atom's unless the density has a maximum there.", "The values leave out spin–orbit coupling."], "values": {"mean_charges_e": {"Sr": 1.31, "Ir": -1.63, "Si": 0.65}, "mean_basin_volumes_Å3": {"Sr": 18.8, "Ir": 28.9, "Si": 16.1}}, "structure": {"cell": {"a": 9.848, "b": 6.189, "c": 7.423, "beta": 100.05}, "sites": [["Sr", "8f", 0.1468, 0.1285, 0.1357], ["Ir", "8f", 0.1305, 0.36, 0.5099], ["Si", "4e", 0, 0.5555, 0.25]], "relaxed_in": "r²SCAN", "starting_structure": "a calculated one from the Open Quantum Materials Database"}, "ground_state": {"method": "r²SCAN", "program": "our DFT code", "energy_above_hull_meV_per_atom": 9, "magnetic_order": "none"}, "run_times": {"this_property": ["Our DFT code, r²SCAN single point with Bader charges (10 atoms, 400 k-points): 14 s on 16 vCPUs (AMD EPYC)."]}}